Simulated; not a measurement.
{"formula": "Hf2ZnSb", "space_group": "P2_1/m", "property": "Bader charges", "method": {"name": "r²SCAN, with Bader's analysis of the density", "program": "our DFT code", "known_error": "In our tests on over 100 crystals, our DFT code's and VASP's mean charges of an element differed by 0.01 e in the median, and by about 0.3 e at most, in perchlorates, where our DFT code's match a calculation with all the electrons."}, "notes": ["A Bader charge is not an oxidation state: in a salt it's usually smaller, and in an alloy it also counts how the atoms share the space.", "Our own script averages the atoms' charges, and gives any maximum of the density on a bond between two like atoms of a non-metal or metalloid to those atoms.", "Electrons between the atoms, as in an electride, count as an atom's unless the density has a maximum there.", "The values leave out spin–orbit coupling."], "structure": {"cell": {"a": 5.612, "b": 3.924, "c": 7.767, "beta": 110.77}, "sites": [["Hf", "2e", 0.1862, 0.25, 0.4326], ["Hf", "2e", 0.2123, 0.25, 0.918], ["Zn", "2e", 0.678, 0.25, 0.2928], ["Sb", "2e", 0.6632, 0.25, 0.7864]], "relaxed_in": "r²SCAN", "starting_structure": "a calculated one from the Alexandria database"}, "values": {"mean_charges_e": {"Hf": 1.29, "Zn": -1.11, "Sb": -1.48}, "mean_basin_volumes_Å3": {"Hf": 16.6, "Zn": 18.9, "Sb": 27.9}}, "ground_state": {"method": "r²SCAN", "program": "our DFT code", "energy_above_hull_meV_per_atom": 79, "magnetic_order": "none"}, "run_times": {"this_property": ["Our DFT code, r²SCAN single point with Bader charges (8 atoms, 560 k-points): 22 s on 16 vCPUs (Intel Xeon)."]}}